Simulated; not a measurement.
{"formula": "Ge", "space_group": "Fd-3m", "property": "an insulator's quasiparticle gap, as photoemission measures it", "method": {"name": "G₀W₀, starting from the crystal as relaxed in r²SCAN", "program": "dft", "settings": {"start": "r²SCAN"}, "as_run": ["G₀W₀ from r²SCAN, by the DFT code, on the structure that r²SCAN relaxed in the DFT code, with the screening's full dependence on frequency and without spin–orbit coupling or phonons."], "by_quantity": ["band gap, least direct gap: G₀W₀ from r²SCAN"], "in_general": "One step of many-body perturbation theory corrects a starting functional's band edges for screened exchange and correlation. Excitons, phonons and spin–orbit coupling, which usually lower absorption edges, are left out. Started from r²SCAN it averaged 0.1 eV above 24 simple solids' measured gaps, and started from HSE06 0.3, scattering by 0.2. From r²SCAN, shallow filled d levels left gaps too narrow, by 1.4 eV in CuCl and 0.5 in ZnO, probably partly because our basis is incomplete. The DFT code calculates the quasiparticle levels. Our own scripts extrapolate them in plane waves and k-points, interpolate the corrections onto the crystal's denser bands, and for heavy atoms may estimate spin–orbit coupling from its effect in r²SCAN."}, "notes": ["G₀W₀ from r²SCAN, by the DFT code, on the structure that r²SCAN relaxed in the DFT code, with the screening's full dependence on frequency and without spin–orbit coupling or phonons."], "structure": {"origin_choice": 2, "cell": {"a": 5.673}, "sites": [["Ge", "8a", 0.125, 0.125, 0.125]], "relaxed_in": "r²SCAN", "starting_structure": "a measured one from the Crystallography Open Database"}, "values": {"band_gap_by_G₀W₀_from_r²SCAN_in_eV": 0.77, "least_direct_gap_by_G₀W₀_from_r²SCAN_in_eV": 0.77, "excess_of_the_least_direct_gap_over_the_band_gap_by_G₀W₀_from_r²SCAN_in_eV": 0}, "notes_on_the_results": {"notes": ["Band gap by G₀W₀: 0.77 eV, direct, at Γ. Other k-points, in another valley or along a flat band, lie so near an edge in energy that whether the gap is direct is too close to tell. Taken at face value, the conduction band is 0.03 eV higher at L than at Γ.", "In r²SCAN, G₀W₀'s two edge states lie 0.37 eV apart. With bare exact exchange in place of r²SCAN's exchange and correlation they would lie 4.9 eV apart, so screening takes back 4.1 eV. The quasiparticles' weights Z are 0.76 at the top and 0.76 at the bottom.", "Convergence: 512 k-points, with the screening and the empty bands cut off at 100 eV, give an unconverged 0.92 eV. Extrapolating the mesh, from 128 and 512 points, changes that by +0.02 eV. Extrapolating the basis, by runs with harder PAW files and cutoffs of up to 600 eV on a coarser mesh, changes it by −0.18 eV. The numerical error is about ±0.06 eV, mostly from the basis.", "Spin–orbit coupling narrows r²SCAN's gap by 0.09 eV, and with its effect on each edge G₀W₀ would give about 0.68 eV."], "on_the_method": {"caveats": ["The numerical error is about ±0.06 eV, mostly from the basis."], "uncertainty_of_the_calculation": {"band gap": "0.06 eV"}}}, "run_times": {"this_calculation": ["G₀W₀@r²SCAN quasiparticle energies with their ground state, 6 runs (2 atoms): from 4 s (2×2×2 k-mesh, 118 bands, 100 eV screening cutoff) to 4.6 min (2×2×2 k-mesh, 1,537 bands, 600 eV screening cutoff) on 4 vCPUs (Intel Xeon), summing to 8.7 min.", "r²SCAN single point with band energies (2 atoms, 8×8×8 k-mesh, bands at 25 k-points): 1 s on 4 vCPUs (Intel Xeon).", "r²SCAN+SOC single point with band energies (2 atoms, 7×7×7 k-mesh, with a search for the band edges over many further k-points): 6 s on 4 vCPUs (Intel Xeon).", "Together these used 35 vCPU-minutes."]}}